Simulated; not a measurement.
{"formula": "PaSeCl2", "space_group": "P2_1/m", "property": "effective masses", "method": {"name": "r²SCAN+rVV10 without spin–orbit coupling or phonons, as the bare bands' conductivity masses, averaged over each edge's carriers at 300 K", "program": "Our DFT code and BoltzTraP2 26.3.1"}, "notes": ["A carrier's mass is the harmonic mean over directions.", "The distance to the next band is the least at one k-point, among the states within 0.1 eV of the edge.", "The masses are averaged over magnetic domains.", "The moments are held in their order, which a real crystal may have lost at 300 K. Another order, even of nearly the same energy, can halve or double a heavy mass.", "Values are capped at 50 mₑ. A heavier mass is only rough, and the interpolation's noise can make it far too light.", "In reality an actinide's 5f bands are much changed by spin–orbit coupling and by correlation, which are left out, so the figures for any edge that is made of them are only a rough guide.", "The remaining notes are on the crystal's structure and ground state.", "Few compounds of Pa have been made, so a missing competing phase is likelier than usual.", "A partly filled 5f shell has several states in r²SCAN, and a calculation can end in one that is up to 0.1 eV per atom above the lowest, with another gap and another ranking of the magnetic orders.", "r²SCAN puts the filled 5f levels of protactinium too high and the empty ones too low, so the real gap may be much wider than r²SCAN's, as it was by 1.5 to 2 eV in our tests of three dioxides.", "With spin–orbit coupling a gap in r²SCAN+rVV10 is usually too narrow, so it needn't be nearer the real one than the gap without.", "r²SCAN+rVV10 can choose the wrong magnetic order, or give one to a crystal that really has none."], "caution": "Some of these results are doubtful; see the notes after them.", "values": {"electron_mass_mₑ": 16, "electron_masses_by_direction_mₑ": {"along b": 6.3, "at 15° from c": "over 50", "at 15° from the normal to the bc plane": "over 50"}, "electron_density_of_states_mass_mₑ": 13, "effective_density_of_conduction_states_at_300_K_per_cm3": 1.2e+21, "distance_to_the_next_conduction_band_of_its_spin_eV": 0.02, "hole_mass_mₑ": "over 50", "hole_masses_by_direction_mₑ": {"at 4° from a": "over 50", "at 4° from the normal to the ab plane": "over 50", "along b": "over 50"}, "hole_density_of_states_mass_mₑ": 29, "effective_density_of_valence_states_at_300_K_per_cm3": 3.9e+21, "distance_to_the_next_valence_band_of_its_spin_eV": 0.03}, "structure": {"cell": {"a": 6.217, "b": 4.248, "c": 9.265, "beta": 91.94}, "sites": [["Pa", "2e", 0.0995, 0.25, 0.1943], ["Se", "2e", 0.7498, 0.25, 0.9824], ["Cl", "2e", 0.0705, 0.25, 0.6571], ["Cl", "2e", 0.4486, 0.25, 0.3431]], "relaxed_in": "r²SCAN+rVV10", "starting_structure": "a calculated one from the Alexandria database"}, "ground_state": {"method": "r²SCAN+rVV10", "program": "our DFT code", "energy_above_hull_meV_per_atom": 102, "magnetic_order": "antiferromagnetic"}, "repeats": [{"of": "a calculation of effective masses", "report": ["Carrier masses, on the structure that our DFT code relaxed, by BoltzTraP2 on VASP's bands in r²SCAN+rVV10 without spin–orbit coupling, whose gap is 0.55 eV. They are averaged over the carriers in all of a band edge's valleys at 300 K, with one relaxation time. The figures below are only a guide, and don't count as a repeat, whether they agree or not.", "Electrons: 8.78 mₑ at 4° from a, 11.8 along b and 16.4 at 4° from the normal to the ab plane, with a harmonic mean of 11.5. Their density-of-states mass, with all bands and valleys, is 13.4 mₑ. At the edge's own wavevector, the next band of its spin lies 0.05 eV higher. Among the states within 0.1 eV of the edge, that vertical distance falls to zero.", "Holes: 2.52 mₑ along b, 5.63 at 2° from a and 6.94 at 2° from the normal to the ab plane, with a harmonic mean of 4.17. Their density-of-states mass, with all bands and valleys, is 9.41 mₑ. At the edge's own wavevector, the next band of its spin lies 0.05 eV lower. Among the states within 0.1 eV of the edge, that vertical distance falls to zero.", "The magnetic cell is twice as large as the crystal's primitive cell. That folds the bands, so the next band can be the same one, brought from another wavevector.", "The interpolation failed this tool's checks on a uniform k-mesh of 112 points, so these masses are from one of 320, with any finer points near the band edges.", "Each run chooses its own uniform k-mesh, which here has 320 points, so part of any difference from another run may be the mesh's.", "In reality an actinide's 5f bands are much changed by spin–orbit coupling and by correlation, which are left out, so the figures for any edge that is made of them are only a rough guide.", "VASP's mean masses are 11.5 mₑ for electrons and 4.17 for holes. These masses aren't settled, since they fail this tool's usual checks: the interpolation misses further levels near the edges by about 14 meV; the electrons' and holes' interpolated slopes are too far from the calculated ones."], "run_times": {"this_calculation": ["BoltzTraP2, band interpolation and Boltzmann transport (16 atoms, 22 bands, 343 irreducible k-points): 28 s on 4 vCPUs (AMD EPYC).", "BoltzTraP2, band interpolation and Boltzmann transport (16 atoms, 22 bands, 1,817 irreducible k-points): 2.5 min on 32 vCPUs (Intel Xeon)."]}}], "notes_on_the_results": {"notes": ["Electrons: 6.30 mₑ along b, 58 at 15° from c and 120 at 15° from the normal to the bc plane, with a harmonic mean of 16.3. Their density-of-states mass, with all bands and valleys, is 13.1 mₑ. At the edge's own wavevector, the next band of its spin lies 0.13 eV higher. Among the states within 0.1 eV of the edge, that vertical distance falls to about 0.02 eV.", "Holes: 270 mₑ at 4° from a, 690 at 4° from the normal to the ab plane and 2800 along b, with a harmonic mean of 550. Their density-of-states mass, with all bands and valleys, is 28.7 mₑ. At the edge's own wavevector, the next band of its spin lies 0.05 eV lower. Among the states within 0.1 eV of the edge, that vertical distance falls to about 0.03 eV.", "The gap of these bands, 0.80 eV, is well under HSE06's, 2.59, so their edges may be other states than the real ones, or have other shapes.", "The magnetic cell is twice as large as the crystal's primitive cell. That folds the bands, so the next band can be the same one, brought from another wavevector.", "The remaining notes are on the crystal's structure and ground state.", "The crystal's relaxation moved far from the starting structure.", "The ground state's moments on protactinium are the spins alone, without the orbital moments that spin–orbit coupling brings. The real moments on protactinium, and their order, may be quite different, or they may vanish."], "on_the_method": {"known_error": "We have no test on magnets or on bands as narrow as its electrons' and holes', whose masses depend strongly on the functional, and whose real carriers often hop as small polarons."}}, "run_times": {"this_property": ["Our DFT code, r²SCAN+rVV10 single point with band energies, 5 runs (16 atoms, 72 k-points, spin-polarised): from 22 s (bands at 1 k-point) to 2.4 min (bands at 320 k-points) on 16 vCPUs (Intel Xeon), summing to 6.6 min.", "BoltzTraP2, band interpolation and Boltzmann transport (16 atoms, 20 bands, 312 irreducible k-points): 4 s on 4 vCPUs (AMD EPYC).", "Together these used 1.8 vCPU-hours."]}}